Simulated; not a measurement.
{"material": "amorphous SiO₂/largely crystalline HfO₂ with an oxide layer of 50% Po and 50% Th", "family": "dipole layers between amorphous silica and largely crystalline hafnia", "design": {"dopant": "Th", "codopant": "Po", "share": 50}, "added_cations_1e14_per_cm2": {"Po": 3.63, "Th": 3.63}, "method": "Learned potentials made this structure. NEP89 quenched the two films, and PET-MAD relaxed them, and then, with every mass set to 25 u, melted the middle of the stack at 5000 K, held it at 3200 K for 4.5 ps, cooled it to 1400 K in 9 ps and then to 100 K, and relaxed it. r²SCAN at 500 eV (PAW, Γ point, dipole correction) then relaxed it for up to 12 steps, towards 0.12 eV/Å. Atoms tagged 0 stayed where the potentials put them, and those tagged 2 moved as one body. The undoped stacks' and crystalline oxides' values were calculated beforehand in the DFT code, with the same PAW files. A threshold shift is the vacuum step of a blank, which is the same stack with a layer of HfO₂, less this stack's.", "check_against_measurements": "This method missed its check: for six elements, differences between mean shifts were 0.32 V off, where 0.25 was allowed and predicting no change gives 0.44. That supports a large change's direction, and not its size. The other quantities are unchecked. No measured shift was compared for Po. No measured shift was compared for Th.", "limits": "There is no silicon channel, gate metal or fixed charge, and the layer was put at the interface by hand. The potentials have no explicit long-range electrostatics. PET-MAD's energies favour large dipoles more than r²SCAN's do, so it probably exaggerates differences between layers. The slab's free faces can set its gap. The melt's height is fixed by an assumed volume for each oxide, which the added thickness mostly repeats.", "note": "This is one small glass. Its step scatters from glass to glass by 0.6 to 1.2 V, depending on the layer, so only the mean of many is a prediction. A state's shares are as the DFT code divides it among the atoms, and another division would give other shares.", "zero_of_the_shifts": "The blank only adds HfO₂ to HfO₂, which should shift nothing, yet its vacuum step lies 0.26 ± 0.05 V from that of the stack with no layer, for an unknown cause. So the zero of these shifts is unsure by about that much, and those from the blank were mostly more negative than the measured ones.", "threshold_shift_of_all_cells_V": {"mean": -0.834, "standard_error": 0.07, "cells": 127, "mean_from_the_stack_with_no_layer": -0.569}, "r2SCAN": {"vacuum_step_hafnia_less_silica_eV": -0.901, "slab_gap_eV": 3.497, "highest_filled_state_shares": {"Si": 0.0, "O": 0.95, "Hf": 0.05, "Th": 0.0, "Po": 0.0}, "lowest_empty_state_shares": {"Si": 0.03, "O": 0.45, "Hf": 0.02, "Th": 0.03, "Po": 0.47}, "threshold_shift_V": -1.191, "largest_force_left_eV_per_angstrom": 0.074, "dopants": {"Po": {"effective_coordination_number": 3.6, "oxygen_bond_angstrom": 2.071, "share_of_its_oxygens_on_Si": 0.5, "share_of_its_oxygens_on_Hf": 0.29}, "Th": {"effective_coordination_number": 5.73, "oxygen_bond_angstrom": 2.356, "share_of_its_oxygens_on_Si": 0.37, "share_of_its_oxygens_on_Hf": 0.42}}, "Si_O_Si_bridges": 41, "oxygens_on_one_Si": 15, "O_O_bonds": 0}, "structure_from_the_learned_potentials": {"cell_angstrom": [10.5, 10.5, 30.0], "elements": "Si O Si Si Si O O O O Si O O Si O O O O O Si O O Si O O Si Si O Si O Si O O O O Si O O Si O Si O O O Si Si O Si Si Si O Si O O O Si O O O O O O O O Si O O O O O Si O O O Hf Hf Hf Hf Hf Hf O Hf O Hf O O O O O Hf Hf O O O O Hf O O O Hf O O O O O Hf O O O O Hf Hf Hf Hf O O O O O O O O Hf O Hf O O O Hf O O O O Hf O O O O Hf O Hf O O Hf O O Th O Th O O Po O Po O O O O O O O Po O Th O Th O O Po", "tags": "111101100011101111100011001001100010010001111001001111000110010000110111121221211111212122211222211112121211212212112211112112211122112222221222111111111111111111111111", "positions_angstrom": [[9.072, 7.718, 12.281], [7.504, 7.904, 12.551], [2.006, 7.529, 19.629], [2.159, 7.068, 9.685], [8.864, 7.868, 6.59], [10.028, 8.666, 13.109], [2.308, 7.89, 11.058], [5.533, 2.681, 6.927], [7.373, 4.471, 6.287], [2.384, 2.802, 9.143], [1.719, 6.239, 20.647], [9.39, 4.374, 10.509], [4.647, 5.757, 11.986], [10.433, 10.126, 8.818], [3.876, 9.686, 10.356], [8.929, 1.355, 10.034], [1.222, 5.766, 10.047], [3.389, 1.784, 9.971], [7.923, 7.614, 9.659], [9.747, 3.645, 5.638], [7.304, 3.575, 8.731], [9.928, 2.061, 6.018], [3.309, 4.998, 12.434], [9.599, 5.131, 15.482], [4.35, 5.27, 9.047], [6.373, 3.944, 7.438], [4.602, 4.748, 18.797], [0.784, 9.171, 7.806], [3.167, 4.187, 8.928], [2.074, 4.459, 13.329], [0.822, 4.355, 12.304], [6.188, 0.344, 5.908], [8.029, 0.079, 7.754], [1.421, 7.861, 8.491], [0.525, 4.461, 10.722], [2.064, 2.247, 7.679], [4.922, 0.519, 8.261], [6.589, 9.895, 11.272], [10.311, 8.581, 6.669], [8.949, 4.845, 6.42], [3.718, 6.763, 9.126], [1.811, 5.497, 14.525], [9.984, 6.177, 18.631], [8.43, 4.696, 9.241], [4.481, 0.582, 9.804], [1.906, 10.106, 7.123], [2.13, 1.106, 6.546], [9.127, 1.029, 11.634], [5.07, 1.144, 6.761], [5.334, 5.141, 7.778], [3.566, 8.776, 11.697], [5.486, 9.553, 12.418], [5.907, 0.76, 10.594], [7.561, 6.002, 9.695], [7.746, 10.481, 6.148], [3.649, 1.097, 5.962], [9.071, 6.394, 5.915], [5.038, 5.123, 10.521], [5.912, 5.366, 12.889], [9.815, 1.931, 7.647], [0.899, 1.515, 5.547], [2.943, 9.541, 12.965], [9.45, 4.824, 7.977], [9.256, 0.728, 8.586], [8.181, 7.773, 8.075], [7.981, 8.925, 5.708], [5.941, 9.495, 15.319], [8.015, 10.356, 11.872], [8.751, 1.072, 5.431], [8.684, 5.761, 14.279], [6.811, 8.722, 10.111], [1.076, 3.114, 10.003], [7.653, 8.237, 17.371], [7.069, 8.998, 24.14], [6.598, 10.078, 17.161], [8.819, 6.414, 23.041], [5.316, 1.163, 23.039], [3.568, 0.221, 19.805], [5.317, 6.412, 23.042], [2.278, 7.102, 18.091], [7.151, 10.281, 20.469], [2.403, 2.917, 13.81], [6.898, 4.677, 20.427], [5.369, 6.084, 20.998], [1.816, 10.293, 24.51], [7.601, 0.556, 18.677], [0.072, 5.006, 22.562], [1.878, 0.778, 20.837], [0.068, 9.001, 24.141], [1.817, 6.413, 23.046], [0.064, 10.255, 22.557], [8.837, 1.043, 20.932], [1.465, 4.041, 16.887], [3.566, 10.25, 22.555], [0.068, 3.749, 24.143], [7.069, 2.276, 22.751], [1.815, 2.599, 24.566], [6.404, 4.493, 16.479], [6.014, 8.102, 13.833], [3.802, 2.18, 19.019], [2.613, 0.54, 15.472], [8.819, 7.85, 24.568], [8.002, 4.322, 13.894], [5.317, 10.291, 24.511], [8.467, 7.455, 19.139], [0.069, 7.531, 22.751], [6.459, 8.511, 19.86], [3.43, 8.384, 19.962], [8.816, 10.292, 24.515], [0.068, 10.277, 20.408], [8.819, 1.163, 23.04], [3.568, 8.999, 24.139], [8.881, 2.327, 19.192], [1.817, 7.853, 24.569], [8.875, 9.061, 20.274], [0.836, 8.578, 19.826], [7.07, 10.249, 22.555], [3.567, 7.525, 22.753], [5.316, 0.602, 20.812], [4.934, 7.474, 17.502], [1.479, 8.477, 15.544], [5.079, 7.231, 19.451], [0.067, 2.283, 22.748], [6.396, 6.494, 16.529], [8.667, 6.276, 20.875], [7.069, 7.526, 22.752], [8.815, 5.041, 24.512], [5.484, 3.14, 17.565], [8.725, 3.8, 20.616], [6.972, 3.165, 18.947], [5.318, 2.599, 24.565], [3.564, 4.998, 22.559], [10.36, 5.033, 20.298], [5.397, 3.417, 21.112], [7.065, 5.0, 22.557], [3.567, 2.276, 22.751], [5.316, 5.04, 24.515], [3.566, 3.747, 24.142], [8.819, 2.6, 24.568], [1.815, 1.165, 23.037], [8.624, 2.247, 12.62], [5.318, 7.85, 24.566], [7.068, 3.747, 24.14], [1.817, 5.042, 24.522], [4.518, 7.389, 12.153], [0.922, 10.087, 13.907], [9.399, 6.24, 12.926], [8.397, 2.49, 15.362], [6.913, 6.099, 18.802], [7.653, 6.847, 14.912], [3.988, 1.757, 14.446], [6.626, 1.586, 16.483], [6.952, 3.575, 12.269], [6.112, 2.494, 13.716], [2.329, 10.444, 18.152], [10.306, 0.82, 18.736], [4.89, 10.162, 18.082], [0.368, 3.352, 19.397], [4.029, 2.718, 16.174], [9.31, 2.82, 17.271], [0.889, 5.878, 16.364], [0.099, 0.689, 12.103], [1.155, 1.877, 17.274], [5.035, 6.934, 15.093], [3.238, 8.927, 16.673], [9.226, 7.748, 10.644], [10.257, 1.192, 15.396], [3.621, 3.825, 20.367]]}, "structure_after_r2SCAN": {"cell_angstrom": [10.5, 10.5, 30.0], "elements": "Si O Si Si Si O O O O Si O O Si O O O O O Si O O Si O O Si Si O Si O Si O O O O Si O O Si O Si O O O Si Si O Si Si Si O Si O O O Si O O O O O O O O Si O O O O O Si O O O Hf Hf Hf Hf Hf Hf O Hf O Hf O O O O O Hf Hf O O O O Hf O O O Hf O O O O O Hf O O O O Hf Hf Hf Hf O O O O O O O O Hf O Hf O O O Hf O O O O Hf O O O O Hf O Hf O O Hf O O Th O Th O O Po O Po O O O O O O O Po O Th O Th O O Po", "tags": "111101100011101111100011001001100010010001111001001111000110010000110111121221211111212122211222211112121211212212112211112112211122112222221222111111111111111111111111", "positions_angstrom": [[8.987, 7.573, 12.256], [7.389, 7.588, 12.361], [2.054, 7.004, 19.426], [2.152, 7.063, 9.699], [8.864, 7.868, 6.59], [9.724, 8.556, 13.252], [2.327, 7.886, 11.068], [5.533, 2.681, 6.927], [7.373, 4.471, 6.287], [2.384, 2.802, 9.143], [1.804, 5.695, 20.423], [9.384, 4.333, 10.509], [4.588, 5.564, 11.963], [10.433, 10.126, 8.818], [3.822, 9.658, 10.301], [8.866, 1.273, 10.051], [1.215, 5.756, 10.107], [3.382, 1.78, 9.966], [7.919, 7.58, 9.646], [9.747, 3.645, 5.638], [7.304, 3.575, 8.731], [9.928, 2.061, 6.018], [3.29, 4.703, 12.301], [9.59, 4.804, 15.31], [4.35, 5.27, 9.047], [6.373, 3.944, 7.438], [4.659, 4.172, 18.567], [0.784, 9.171, 7.806], [3.167, 4.187, 8.928], [2.111, 4.158, 13.275], [0.796, 4.164, 12.312], [6.188, 0.344, 5.908], [8.029, 0.079, 7.754], [1.421, 7.861, 8.491], [0.516, 4.418, 10.739], [2.064, 2.247, 7.679], [4.922, 0.519, 8.261], [6.506, 9.777, 11.186], [10.311, 8.581, 6.669], [8.949, 4.845, 6.42], [3.718, 6.763, 9.126], [1.928, 5.155, 14.511], [10.042, 5.661, 18.441], [8.44, 4.679, 9.241], [4.438, 0.554, 9.786], [1.906, 10.106, 7.123], [2.13, 1.106, 6.546], [9.056, 0.826, 11.626], [5.07, 1.144, 6.761], [5.334, 5.141, 7.778], [3.649, 8.741, 11.689], [5.378, 9.287, 12.269], [5.842, 0.698, 10.631], [7.566, 5.976, 9.69], [7.746, 10.481, 6.148], [3.649, 1.097, 5.962], [9.071, 6.394, 5.915], [5.066, 5.058, 10.482], [5.869, 5.19, 12.846], [9.815, 1.931, 7.647], [0.899, 1.515, 5.547], [2.981, 9.515, 12.949], [9.45, 4.824, 7.977], [9.256, 0.728, 8.586], [8.181, 7.773, 8.075], [7.981, 8.925, 5.708], [5.834, 9.139, 15.16], [7.921, 10.159, 11.838], [8.751, 1.072, 5.431], [8.696, 5.502, 14.134], [6.752, 8.662, 10.007], [1.058, 3.098, 9.968], [7.628, 7.793, 17.232], [7.135, 8.411, 23.956], [6.696, 9.712, 16.934], [8.885, 5.827, 22.857], [5.382, 0.575, 22.854], [3.616, -0.329, 19.661], [5.382, 5.824, 22.858], [2.277, 6.618, 17.862], [7.209, 9.769, 20.288], [2.456, 2.597, 13.677], [6.954, 4.119, 20.239], [5.391, 5.47, 20.807], [1.881, 9.706, 24.325], [7.682, 0.085, 18.502], [0.138, 4.418, 22.377], [1.932, 0.206, 20.68], [0.134, 8.414, 23.956], [1.882, 5.825, 22.861], [0.13, 9.668, 22.372], [8.908, 0.506, 20.75], [1.528, 3.707, 16.808], [3.631, 9.663, 22.37], [0.134, 3.162, 23.958], [7.134, 1.688, 22.566], [1.881, 2.012, 24.382], [6.568, 4.099, 16.259], [5.954, 7.7, 13.708], [3.648, 1.626, 18.883], [2.615, 0.208, 15.423], [8.885, 7.263, 24.384], [7.975, 4.107, 13.707], [5.382, 9.704, 24.327], [8.52, 6.929, 18.997], [0.134, 6.944, 22.566], [6.548, 7.954, 19.813], [3.471, 7.842, 19.777], [8.881, 9.704, 24.331], [0.132, 9.752, 20.219], [8.884, 0.576, 22.856], [3.634, 8.411, 23.955], [8.944, 1.794, 18.995], [1.883, 7.265, 24.385], [8.938, 8.565, 20.038], [0.874, 8.028, 19.664], [7.135, 9.661, 22.371], [3.632, 6.938, 22.569], [5.379, 0.07, 20.629], [4.911, 6.935, 17.421], [1.548, 8.112, 15.375], [5.158, 6.733, 19.345], [0.133, 1.696, 22.563], [6.421, 6.112, 16.417], [8.726, 5.746, 20.686], [7.134, 6.938, 22.567], [8.88, 4.454, 24.328], [5.63, 2.756, 17.293], [8.814, 3.271, 20.394], [7.046, 2.665, 18.74], [5.383, 2.012, 24.38], [3.63, 4.411, 22.375], [10.45, 4.501, 20.118], [5.475, 2.826, 20.874], [7.131, 4.412, 22.372], [3.632, 1.689, 22.567], [5.381, 4.453, 24.33], [3.632, 3.16, 23.958], [8.885, 2.012, 24.384], [1.88, 0.577, 22.853], [8.493, 2.014, 12.608], [5.384, 7.263, 24.381], [7.134, 3.16, 23.956], [1.883, 4.455, 24.337], [4.398, 7.179, 12.206], [0.885, 9.806, 13.883], [9.43, 6.09, 12.831], [8.607, 2.305, 15.239], [6.951, 5.598, 18.627], [7.625, 6.558, 14.768], [3.969, 1.35, 14.297], [6.805, 1.218, 16.254], [6.854, 3.373, 12.187], [5.85, 2.346, 13.502], [2.443, 9.882, 18.004], [10.416, 0.34, 18.554], [5.044, 9.675, 17.912], [0.592, 2.852, 19.303], [4.104, 2.297, 16.039], [9.462, 2.483, 17.194], [0.916, 5.509, 16.312], [0.017, 0.443, 12.088], [1.387, 1.512, 17.273], [5.006, 6.591, 15.025], [3.354, 8.479, 16.454], [9.225, 7.745, 10.631], [10.382, 0.944, 15.266], [3.707, 3.291, 20.17]]}, "run_times": ["melt and quench of 2 cells with the learned potential PET-MAD, 64 runs (168 atoms): 4,283 to 6,099 s each on 4 vCPUs (AMD EPYC).", "r²SCAN relaxation, 128 runs (168 atoms): 510 to 3,477 s each on 16 vCPUs (AMD EPYC, Intel Xeon).", "HSE06 single point, 4 runs (168 atoms): 760 to 1,526 s each on 16 vCPUs (AMD EPYC, Intel Xeon)."]}